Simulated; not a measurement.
{"formula": "GdP5", "space_group": "P2_1/m", "property": "surface energy and band edges", "of": {"face": "(1 0 -1)", "termination": "P, with GdP2 at 1.10 Å beneath it as cut"}, "method": {"name": "r²SCAN on a slab, with HSE06 for the band edges that are marked so", "program": "dft", "known_error": "Magnets with a gap are untested, and on ten faces of other crystals ionisation energies were on average 0.8 eV too low in r²SCAN and 0.4 eV off in HSE06, and up to 1.7 and 1.1 too low."}, "notes": ["The slab was started in the crystal's magnetic order, and no other was tried at the face.", "The moments are sizes, for each element's outermost atoms, however deep those lie. Each is within a sphere whose radius is about 0.4 of its atom's shortest bond, so a change in that bond at the face changes the value by that alone.", "The cut isn't flat, but goes round some atoms.", "The cut breaks 9.7 Gd–P (3.03 to 3.05 Å) and 3.2 P–P (2.19 Å) bonds per nm², for the two new faces together.", "The slab's atoms weren't shaken in DFT, so any distortion that orders the orbitals at the face may have been missed. In our tests with a U on six faces whose ions have a choice of orbitals, shaking lowered two surface energies, by 12 and 23%.", "The slab is bare and stoichiometric. A learned potential (PET-OMat, with Tb for Gd) chose its cut and starting positions, from which r²SCAN relaxed it, with its middle held. A reconstruction may have been missed.", "The remaining notes are on the crystal's structure and ground state.", "r²SCAN can choose the wrong magnetic order, or give one to a crystal that really has none."], "caution": "The crystal's structure or ground state is in some doubt; see the notes after the results.", "structure": {"cell": {"a": 4.987, "b": 9.468, "c": 5.395, "beta": 102.36}, "sites": [["Gd", "2e", 0.0059, 0.25, 0.3493], ["P", "2e", 0.2844, 0.25, 0.898], ["P", "4f", 0.2897, 0.5298, 0.4025], ["P", "4f", 0.3844, 0.5914, 0.0454]], "relaxed_in": "r²SCAN", "starting_structure": "a measured one from the Crystallography Open Database", "slab": {"atoms": 120, "thickness_A": 20.2, "surface_cell": {"a": 9.47, "b": 13.03, "gamma": 90.0}}}, "values": {"surface_energy_J_per_m2": 0.79, "ionisation_energy_eV": 4.88, "electron_affinity_eV": 4.61, "ionisation_energy_hse06_eV": 5.13, "electron_affinity_hse06_eV": 4.51, "gap_at_face_eV": 0.27, "tensile_surface_stress_averaged_over_directions_N_per_m": 1.0, "outer_atoms_move_out_from_slab_middle_A": {"P": 0.24}, "moment_within_spheres_of_topmost_atoms_μB": {"Gd": 7.02}, "their_moment_within_spheres_in_the_crystal_μB": {"Gd": 7.04}}, "ground_state": {"method": "r²SCAN", "program": "dft", "energy_above_hull_meV_per_atom": 0, "magnetic_order": "antiferromagnetic"}, "notes_on_the_results": {"notes": ["Another cut of this face gives 0.91 J/m².", "The remaining notes are on the crystal's structure and ground state.", "In r²SCAN, a gap as narrow as this crystal's is often half the real one, or less."]}, "run_times": {"this_property": ["The learned potential PET-OMat, first guess at the structure, which DFT may not use (24 atoms): 9 s on 4 vCPUs (AMD EPYC).", "The learned potential PET-OMat, screening and relaxations of candidate slabs, 3 runs (at most 96 atoms): from 1.7 min (1 face) to 5.9 min (14 faces) on 16 vCPUs (Intel Xeon), summing to 9.3 min.", "r²SCAN relaxation in a fixed cell, 11 runs (spin-polarised, cell with vacuum): from 37 s (72 atoms, 15 k-points, 2 steps) to 6.4 min (120 atoms, 12 k-points, 6 steps) on 16 vCPUs, summing to 33 min.", "r²SCAN single point, 20 runs (spin-polarised): from 7 s (24 atoms, 81 k-points) to 8.6 min (120 atoms, 30 k-points, cell with vacuum) on 16 vCPUs, summing to 29 min.", "r²SCAN single point with band energies, 5 runs (spin-polarised): from 11 s (24 atoms, 45 k-points, bands at 1 k-point) to 6.3 min (72 atoms, 18 k-points, bands at 22 k-points, cell with vacuum) on 16 vCPUs, summing to 18 min.", "r²SCAN single point with band energies (24 atoms, 16 k-points, bands at 1 k-point, spin-polarised): 17 s on 4 vCPUs (Intel Xeon).", "HSE06 single point with band energies, 2 runs (24 atoms, 16 k-points, bands at 2 k-points, spin-polarised): 22 to 70 s each on 16 vCPUs.", "PBEsol+U single point, 2 runs (24 atoms, 6 k-points, spin-polarised): 10 s each on 4 vCPUs (AMD EPYC).", "PBEsol+U search for the lowest filling of the orbitals (24 atoms, 6 k-points, spin-polarised, light settings): 33 s on 4 vCPUs (AMD EPYC).", "HSE06 single point with band energies (24 atoms, 16 k-points, bands at 5 k-points, spin-polarised): 49 s on 16 vCPUs (AMD EPYC).", "HSE06 single point, 4 runs (spin-polarised, cell with vacuum): from 1.7 min (48 atoms, 6 k-points) to 22 min (72 atoms, 4 k-points) on 16 vCPUs, summing to 28 min.", "HSE06 single point (72 atoms, 6 k-points, spin-polarised, cell with vacuum): 7.0 min on 32 vCPUs (Intel Xeon).", "Together these used 36 vCPU-hours.", "These runs were for 5 cuts of its faces together."]}}